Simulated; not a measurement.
{"formula": "Rh2CuAl", "space_group": "Fm-3m", "property": "orbital make-up of the electronic states", "method": {"name": "r²SCAN, with Löwdin's projections of the states", "program": "our DFT code", "known_error": "In our tests on 61 crystals, our DFT code and VASP agreed within 0.05 eV on a centre and 1 point on a share nine times in ten, but another choice of orbitals often changes a share by 10 to 60% of itself, and typically moves a centre by 0.1 eV, or by 0.3 for an early metal's d and 0.7 for a metal's p."}, "notes": ["Our DFT code projects the states on free atoms' orbitals, made orthogonal by Löwdin's method, and our own script averages over energy, so counts and shares are approximate.", "A shell's centre is the mean energy of the middle 80% of its filled states, over all its element's atoms, and its marks are the means around their 10% and 90% points. Its count includes its share of the bonds, so a formally empty shell has one too.", "Energies are from the Fermi level, and states are counted down to −12 eV, or −17 for Al 3p. A shell may have gaps between its marks, so its centre is a mean and needn't be a level. Weight in a distant band can pull a mark far out, and the centre too.", "Densities of states are of both spins, and are converged to about 5%, except beside narrow peaks and in dips. Those at the Fermi level are averaged over about 0.1 eV, so beside a steep edge they take in its tail.", "The rest of the states lies in shells that aren't named, such as most elements' outer s, or in no orbital, as between the atoms. Most metals' empty p shells aren't projected on, so their neighbours' counts and shares take in part of that weight."], "structure": {"cell": {"a": 5.919}, "sites": [["Rh", "8c", 0.25, 0.25, 0.25], ["Cu", "4a", 0, 0, 0], ["Al", "4b", 0.5, 0.5, 0.5]], "relaxed_in": "r²SCAN", "starting_structure": "a calculated one from the Alexandria database"}, "values": {"filled_shells": {"Rh 4d": {"electrons_per_atom": 8.5, "centre_eV": -2.41, "lower_mark_eV": -4.7, "upper_mark_eV": -0.5}, "Cu 3d": {"electrons_per_atom": 9.7, "centre_eV": -2.43, "lower_mark_eV": -4.1, "upper_mark_eV": -0.8}, "Al 3p": {"electrons_per_atom": 2.1, "centre_eV": -3.67, "lower_mark_eV": -6.0, "upper_mark_eV": -1.0}}, "states_at_the_fermi_level_per_eV_per_atom": 0.81, "mean_states_per_eV_per_atom_in_ranges_from_the_fermi_level": {"−1.5 to 0 eV": 1.52, "−0.3 to 0 eV": 1.34, "0 to 0.3 eV": 0.54, "0 to 1.5 eV": 0.27}, "shares_at_the_fermi_level_percent": {"Rh 4d": 69, "Cu 3d": 19, "Al 3p": 5, "the rest": 6}, "states_at_the_fermi_level_per_eV_per_atom_of_its_element": {"Rh 4d": 1.13, "Cu 3d": 0.63, "Al 3p": 0.17}}, "ground_state": {"method": "r²SCAN", "program": "our DFT code", "energy_above_hull_meV_per_atom": 41, "magnetic_order": "none"}, "notes_on_the_results": {"notes": ["Within 1.5 eV of the Fermi level the density of states, per eV and atom and averaged over about 0.1 eV, is highest (3.12) at −1.35 eV. It stays above half of that from −1.78 to −1.07 eV, which reaches beyond those 1.5 eV. Within 1.5 eV of the Fermi level it is lowest (0.14) at +1.00 eV."]}, "run_times": {"this_property": ["Our DFT code, r²SCAN single point with density of states (4 atoms, 10×10×10 k-mesh, 19×19×19 k-mesh for the density of states): 10 s on 4 vCPUs (AMD EPYC)."]}}